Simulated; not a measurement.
{"formula": "TiAl", "space_group": "P4/mmm", "property": "orbital make-up of the electronic states", "method": {"name": "r²SCAN, with Löwdin's projections of the states", "program": "our DFT code", "known_error": "In our tests on 61 crystals, our DFT code and VASP agreed within 0.05 eV on a centre and 1 point on a share nine times in ten, but another choice of orbitals often changes a share by 10 to 60% of itself, and typically moves a centre by 0.1 eV, or by 0.3 for an early metal's d and 0.7 for a metal's p."}, "notes": ["Our DFT code projects the states on free atoms' orbitals, made orthogonal by Löwdin's method, and our own script averages over energy, so counts and shares are approximate.", "A shell's centre is the mean energy of the middle 80% of its filled states, over all its element's atoms, and its marks are the means around their 10% and 90% points. Its count includes its share of the bonds, so a formally empty shell has one too.", "Energies are from the Fermi level, and states are counted down to −17 eV. A shell may have gaps between its marks, so its centre is a mean and needn't be a level. Weight in a distant band can pull a mark far out, and the centre too.", "Densities of states are of both spins, and are converged to about 5%, except beside narrow peaks and in dips. Those at the Fermi level are averaged over about 0.1 eV, so beside a steep edge they take in its tail.", "The rest of the states lies in shells that aren't named, such as most elements' outer s, or in no orbital, as between the atoms. Most metals' empty p shells aren't projected on, so their neighbours' counts and shares take in part of that weight."], "caution": "The crystal's structure or ground state is in some doubt; see the notes after the results.", "structure": {"cell": {"a": 2.81, "c": 4.075}, "sites": [["Ti", "1a", 0, 0, 0], ["Al", "1d", 0.5, 0.5, 0.5]], "relaxed_in": "r²SCAN", "starting_structure": "a calculated one from the Materials Project"}, "values": {"filled_shells": {"Ti 3d": {"electrons_per_atom": 3.0, "centre_eV": -1.34, "lower_mark_eV": -3.8, "upper_mark_eV": -0.2}, "Al 3p": {"electrons_per_atom": 2.4, "centre_eV": -2.97, "lower_mark_eV": -6.6, "upper_mark_eV": -0.9}}, "states_at_the_fermi_level_per_eV_per_atom": 0.76, "mean_states_per_eV_per_atom_in_ranges_from_the_fermi_level": {"−1.5 to 0 eV": 0.75, "−0.3 to 0 eV": 0.98, "0 to 0.3 eV": 0.58, "0 to 1.5 eV": 0.67}, "shares_at_the_fermi_level_percent": {"Ti 3d": 80, "Al 3p": 12, "the rest": 7}, "states_at_the_fermi_level_per_eV_per_atom_of_its_element": {"Ti 3d": 1.22, "Al 3p": 0.19}}, "ground_state": {"method": "r²SCAN", "program": "our DFT code", "energy_above_hull_meV_per_atom": 0, "magnetic_order": "antiferromagnetic", "kind_of_order_is_decided_in_this_method": false}, "notes_on_the_results": {"notes": ["Within 1.5 eV of the Fermi level the density of states, per eV and atom and averaged over about 0.1 eV, is highest (1.02) at −0.25 eV. Within 1.5 eV of the Fermi level it is lowest (0.44) at −1.10 eV.", "The remaining notes are on the crystal's structure and ground state.", "The magnetic order is undecided, since the lowest states are too close to rank with confidence. Only some starts reach its moments, and DFT often gives such a metal moments that the real one lacks, so this one's may not be real."]}, "run_times": {"this_property": ["Our DFT code, r²SCAN single point with density of states (4 atoms, 10×10×10 k-mesh, 18×18×18 k-mesh for the density of states, spin-polarised): 7 s on 16 vCPUs (AMD EPYC)."]}}